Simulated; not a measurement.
{"formula": "CeRhPb", "space_group": "P-62m", "property": "electric field gradients and quadrupole couplings", "method": {"name": "r²SCAN", "program": "dft", "known_error": "In our tests on 74 crystals, none a known magnet or with a U, 83 quadrupole couplings lay typically 10% from the measured ones, but small ones can be far off, and in four salts with nearly degenerate d orbitals Fe's Mössbauer splittings were mostly 1.6 to 3 times too large."}, "notes": ["The gradients are for atoms at rest. Vzz is the tensor's principal value of largest size. A site's number counts its element's sites in the structure's order.", "Spin–orbit coupling is left out, which can move the gradients at and beside Ce and Pb. In our tests it moved some heavy elements' by next to nothing, and Bi's in Bi₂Se₃ by over half.", "We haven't compared a gradient at Pb with measurement, so the known error doesn't cover it.", "The remaining notes are on the crystal's structure and ground state.", "r²SCAN leaves the 4f electron of trivalent Ce at the Fermi level, which can make an insulator a metal. A partly filled 4f shell has several states in r²SCAN, and a calculation can end in one that is up to 0.1 eV per atom above the lowest.", "r²SCAN can give a metal moments that are too large, or that the real one lacks, and can choose the wrong order."], "caution": "Some of these results are doubtful; see the notes after them.", "structure": {"cell": {"a": 7.748, "c": 3.991}, "sites": [["Ce", "3f", 0.411, 0, 0], ["Rh", "1a", 0, 0, 0], ["Rh", "2d", "1/3", "2/3", 0.5], ["Pb", "3g", 0.7417, 0, 0.5]], "relaxed_in": "r²SCAN", "starting_structure": "a calculated one from the Materials Project"}, "values": {"sites": {"Ce": {"Vzz_1e21_V_per_m2": null}, "Rh1": {"Vzz_1e21_V_per_m2": 6.92, "asymmetry": 0.0}, "Rh2": {"Vzz_1e21_V_per_m2": 17.5, "asymmetry": 0.0}, "Pb": {"Vzz_1e21_V_per_m2": -13.4, "asymmetry": 0.83, "Vzz_axis": "at right angles to c"}}}, "ground_state": {"method": "r²SCAN", "program": "dft", "energy_above_hull_meV_per_atom": 0, "magnetic_order": "antiferromagnetic", "kind_of_order_is_decided_in_this_method": false}, "notes_on_the_results": {"notes": ["In 10²¹ V/m², Vzz comes out as −3.75 (asymmetry 0.04) at Ce. That isn't given as a value, since the f shell may be partly filled, and this calculation can't be relied on for which of its orbitals are filled.", "By Löwdin's projections, Pb's p orbital along the axis of Vzz holds 0.97 electrons, and the two across it 0.88 each on average. These counts move charge from anions to cations, so they compare only between sites with like neighbours, and to about 0.03 electron. In our tests an imbalance of under 0.2 electron followed the gradient poorly.", "At Rh1 and Rh2, a coarser mesh of k-points may change the gradient by up to a quarter, or by 0.04 × 10²¹ V/m² where it is small.", "The gradients are those of the magnetic state, whose order, uneven filling of the orbitals or slight distortion can give a site a gradient or an asymmetry that the structure's symmetry forbids. Where it makes a site's atoms differ, the largest is given. Vzz runs from −3.75 to −3.59 at Ce.", "Where the asymmetry is near 1, Vzz's sign and axis say little.", "The remaining notes are on the crystal's structure and ground state.", "Learned potentials relaxed some other structures of this formula and put them higher, and DFT didn't calculate them, so one may still be lower.", "The magnetic order is undecided, since the lowest states are too close to rank with confidence."]}, "run_times": {"this_property": ["r²SCAN single point with electric field gradients, 2 runs (18 atoms, spin-polarised): 7.2 min (240 k-points) and 13 min (448 k-points) on 16 vCPUs (AMD EPYC).", "r²SCAN single point (18 atoms, 312 k-points, spin-polarised): 9.7 min on 16 vCPUs (AMD EPYC).", "Together these used 8.0 vCPU-hours."]}}